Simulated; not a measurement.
{"formula": "Ba2Pa2O7", "space_group": "Imma", "property": "spin–orbit splittings at the band edges", "method": {"name": "r²SCAN with spin–orbit coupling", "program": "dft", "known_error": "In our tests on 11 semiconductors with no atom heavier than tellurium, r²SCAN's split-off energies were typically 5% under the measured ones (in Carrier and Wei, arXiv:cond-mat/0403409), while its gaps are usually too narrow, and its spin splittings have had only one test against measurement (Sakano et al., arXiv:1205.3005)."}, "notes": ["The bands, and so the gap, were made self-consistent with spin–orbit coupling, with no atom moved.", "The crystal has an inversion, which with time reversal keeps every level twofold, so no band's spins are split.", "Coordinates of k are in the reciprocal axes of the conventional cell.", "The remaining notes are on the crystal's structure and ground state.", "Few compounds of Pa have been made, so a missing competing phase is likelier than usual.", "Where empty 5f levels set the gap, that in r²SCAN can be far narrower than a hybrid functional's, and we haven't tested it against measurement.", "With spin–orbit coupling a gap in r²SCAN is usually too narrow, so it needn't be nearer the real one than the gap without."], "values": {"r²SCAN_gap_without_the_coupling_eV": 3.31, "r²SCAN_gap_with_the_coupling_eV": 2.99, "valence_top_at": "Γ", "conduction_bottom_at": "near k = (0, 0, 0.5)", "valence_spin_splitting_meV": 0, "valence_spin_splitting_coefficient_α_eV_Å": 0, "conduction_spin_splitting_meV": 0, "conduction_spin_splitting_coefficient_α_eV_Å": 0}, "structure": {"cell": {"a": 8.253, "b": 11.424, "c": 8.292}, "sites": [["Ba", "4a", 0, 0, 0], ["Ba", "4c", 0.25, 0.25, 0.25], ["Pa", "4b", 0, 0, 0.5], ["Pa", "4d", 0.25, 0.25, 0.75], ["O", "4e", 0, 0.25, 0.8381], ["O", "8h", 0, 0.0938, 0.2822], ["O", "16j", 0.2054, 0.1189, 0.5656]], "relaxed_in": "r²SCAN", "starting_structure": "a guess, made by putting other elements into another crystal's structure, and relaxing or resizing it with learned potentials"}, "ground_state": {"method": "r²SCAN", "program": "dft", "energy_above_hull_meV_per_atom": 0, "magnetic_order": "none"}, "notes_on_the_results": {"notes": ["Without the coupling, the valence edge at Γ has three levels within 206 meV. With it, the second pair of levels there lies 205 meV lower than the first, and the third 448 meV lower. The closest fit to one threefold level has a split-off energy of 314 meV. That doesn't count as a value, since the fit misses one of the levels by 43 meV.", "Without the coupling, the conduction edge isn't a threefold level that lies clear of the other bands, so it gets no split-off energy."]}, "run_times": {"this_property": ["r²SCAN+SOC single point with band energies (22 atoms, 3×3×3 k-mesh, with a search for the band edges over many further k-points): 22 s on 16 vCPUs (Intel Xeon)."]}}